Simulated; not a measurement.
{"material": "Fm-3m Rh₂P(111) on Fm-3m NiSi₂(111)", "family": "joints between two conductors", "design": {"substrate": "NiSi2", "film": "Rh2P", "fit": 1}, "method": "One abrupt interface between two stoichiometric slabs in vacuum, at 0 K, with the film strained to the substrate. Indices are on the axes of each space group's standard setting. Each crystal was relaxed beforehand in r²SCAN+rVV10 in VASP. The learned potential PET-MAD ranked its faces and endings, and with D3 chose the arrangement, and but for magnetic metals and some other magnets set the film's thinning and inner displacements and each slab's far face, which DFT holds as they are. r²SCAN+rVV10 in our DFT code (PAW, 480 eV, dipole correction) relaxed up to 6 Å on each side of the interface, and the same atoms of each slab alone, for up to three pairs of endings. The values are those of the pair with the highest work of separation less the cost of its two cuts, which is the potential's less what the bare slabs gain in DFT.", "check_against_measurements": {"summary": "The works were compared with published values for 30 pairs. The 6 pairs of solid elements, whose values rest on estimated surface energies, were 0.27 J/m² off (root mean square), but the 24 of a metal on a carbide, nitride or boride, mostly measured as liquid drops and then raised by 28% (the median by which the solid metals' calculated surface energies exceed their liquids' measured surface tensions), were 1.3 J/m² too high on average, and their differences hardly beat predicting none (1.15 against 1.26 J/m²). The work functions of 41 faces, nearly all of elements, were 0.31 eV off, and 0.11 eV too low on average. Works between other compounds, and the distance, are unchecked. About a fifth of the library was added after this comparison: most of its magnets, ordered alloys and semimetals, every crystal of over 24 atoms, and those with Pr, Nd or a noble gas.", "properties": {"work of separation": {"bar": "missed, with an error in a change of 1.18 J/m², against a bar of 0.45 and 1.44 for predicting no change", "least_change_taken_as_resolved": "1.45 J/m²"}, "contact potential": {"bar": "missed, with an error in a change of 0.41 eV, against a bar of 0.30 and 0.82 for predicting no change", "least_change_taken_as_resolved": "0.45 eV"}}}, "warnings": ["Nothing tests how far the two crystals would react in time, or whether this interface could be grown. Other faces, endings or oxygen contents can give very different values."], "substrate": {"formula": "NiSi2", "space_group": "Fm-3m", "lattice_lengths_A": [5.375, 5.375, 5.375], "face": "(111)", "cells_in_the_ending": 1, "outer_planes_before_relaxing": "Si, Ni at 0.8 Å, Si at 1.6 Å", "on_the_relaxed_bare_face": "each element's outermost atom lies at a depth of 0.0 Å for Si and 0.7 Å for Ni", "bare_work_function_eV": 4.65}, "film": {"formula": "Rh2P", "space_group": "Fm-3m", "lattice_lengths_A": [5.498, 5.498, 5.498], "face": "(111)", "cells_in_the_ending": 1, "outer_planes_before_relaxing": "Rh, P at 0.8 Å, Rh at 1.6 Å", "on_the_relaxed_bare_face": "each element's outermost atom lies at a depth of 0.0 Å for Rh and 0.8 Å for P", "note": "The lattice lengths are the unstrained crystal's, and the bare levels the strained film's.", "bare_work_function_eV": 4.66}, "fit": "1 cell of Rh₂P(111) on 1 of NiSi₂(111), with [01-1] along [10-1], in 12.5 Å² and 24 atoms; the film is strained by −2.2% and −2.2% in the plane and +3.2% along its normal", "values": {"work_of_separation_J_per_m2": 3.15, "shortest_distance_across_A": 2.54, "contact_potential_eV": 0.01}, "standard_errors": {}, "definitions": {"work_of_separation_J_per_m2": "The energy to part the interface into two relaxed slabs, with the film still strained.", "shortest_distance_across_A": "The shortest distance between an atom of the substrate and one of the film.", "contact_potential_eV": "The film's work function less the substrate's, on the bare faces that join."}, "search": ["the learned potential PET-MAD, with D3's dispersion, relaxed 32 placings, and has a work of separation of 3.67 J/m² for this one", "NiSi₂ ends, before relaxing and in one cell of its face, in Si, Ni at 0.8 Å, Si at 1.6 Å", "Rh₂P ends, before relaxing and in one cell of its face, in Rh, P at 0.8 Å, Rh at 1.6 Å"], "other_endings": [], "bonding": "shortest distance across 2.54 Å (Rh–Ni, the film's atom first); contacts within 1.17 times their covalent radii and 0.7 Å of both atoms' shortest: Rh–Ni 8.0 per nm² at 2.54 Å, P–Si 8.0 per nm² at 2.55 Å, Rh–Si 24.0 per nm² at 2.67–2.69 Å", "structure": {"cell_A": [[3.8, 0.0, 0.0], [-1.9, 3.291, 0.0], [0.0, 0.0, 38.4]], "symbols": "Si Ni Si Si Ni Si Si Ni Si Si Ni Si Rh P Rh Rh P Rh Rh P Rh Rh P Rh", "substrate_atoms": 12, "positions_from_the_learned_potential_A": [[-0.0, 2.2, 7.24], [3.8, 0.0, 8.0], [1.9, 1.1, 8.72], [3.8, 0.0, 10.29], [1.9, 1.1, 11.09], [-0.0, 2.2, 11.84], [1.9, 1.1, 13.4], [-0.0, 2.19, 14.14], [1.9, 3.29, 14.95], [-0.01, 2.19, 16.49], [1.89, 3.29, 17.18], [1.89, 1.09, 18.2], [-0.02, 2.18, 31.16], [1.88, 1.08, 30.38], [1.88, 3.27, 29.54], [1.88, 1.08, 27.94], [1.88, 3.27, 27.12], [-0.02, 2.17, 26.3], [1.88, 3.27, 24.69], [-0.02, 2.18, 23.89], [1.88, 1.08, 23.05], [-0.02, 2.17, 21.42], [1.88, 1.08, 20.69], [1.88, 3.27, 19.7]], "relaxed_positions_A": [[-0.0, 2.2, 7.24], [3.8, 0.0, 8.0], [1.9, 1.1, 8.72], [3.8, 0.0, 10.29], [1.9, 1.1, 11.09], [-0.0, 2.2, 11.84], [1.89, 1.1, 13.4], [-0.01, 2.19, 14.15], [1.89, 3.29, 14.98], [-0.01, 2.19, 16.51], [1.89, 3.29, 17.21], [1.89, 1.09, 18.22], [-0.01, 2.18, 31.29], [1.89, 1.08, 30.51], [1.89, 3.28, 29.67], [1.89, 1.08, 28.08], [1.89, 3.27, 27.25], [-0.01, 2.18, 26.43], [1.89, 3.27, 24.8], [-0.01, 2.18, 23.99], [1.89, 1.08, 23.16], [-0.02, 2.18, 21.49], [1.88, 1.08, 20.77], [1.88, 3.28, 19.76]], "largest_force_eV_per_A": 0.018}, "run_times": ["structure search with the learned potential PET-MAD and D3 (24 atoms): 60 s on 16 vCPUs (Intel Xeon).", "r²SCAN+rVV10 relaxation of a slab in our DFT code, 3 runs (12 to 24 atoms): 31 to 39 s each on 16 vCPUs (AMD EPYC, Intel Xeon).", "r²SCAN+rVV10 single point of a slab in our DFT code, 3 runs (12 to 24 atoms): 9 to 42 s each on 16 vCPUs (AMD EPYC, Intel Xeon)."]}